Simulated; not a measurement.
{"formula": "NbSiO4", "space_group": "I4_1/amd", "property": "quasiparticle band gap", "method": {"name": "G₀W₀ from r²SCAN, without phonons or spin–orbit coupling, but for the values that name the coupling", "program": "VASP 6.6.1", "known_error": "We have no test on such magnets, and in our tests on 16 magnetic insulators of 3d metals, G₀W₀ from r²SCAN missed the measured gap, mostly an optical one, by 0.35 eV on average and by 1.1 at worst, and was usually too narrow."}, "notes": ["VASP gives the quasiparticle levels, in the ground state's magnetic order, and our own scripts extrapolate them in k-points and basis and interpolate them between k-points.", "Coordinates of k are in the reciprocal axes of the conventional cell.", "The remaining notes are on the crystal's structure and ground state.", "r²SCAN can choose the wrong magnetic order, or give one to a crystal that really has none."], "values": {"band_gap_eV": 2.39, "gap_type": "indirect", "valence_top_at": "zone-boundary point k = (1, 0, 0)", "conduction_bottom_at": "Γ", "least_direct_gap_eV": 2.72, "least_direct_gap_at": "zone-boundary point k = (1, 0, 0)", "numerical_error_eV": 0.08, "band_gap_with_spin_orbit_eV": 2.33, "band_gap_in_r²SCAN_eV": 0.91, "quasiparticle_weight_at_valence_top": 0.76, "quasiparticle_weight_at_conduction_bottom": 0.76}, "structure": {"origin_choice": 2, "cell": {"a": 6.612, "c": 5.861}, "sites": [["Nb", "4a", 0, 0.75, 0.125], ["Si", "4b", 0, 0.25, 0.375], ["O", "16h", 0, 0.0702, 0.1876]], "relaxed_in": "r²SCAN", "starting_structure": "a calculated one from the Alexandria database"}, "ground_state": {"method": "r²SCAN", "program": "our DFT code", "energy_above_hull_meV_per_atom": 101, "band_gap_eV": 0.91, "magnetic_order": "antiferromagnetic"}, "notes_on_the_results": {"notes": ["By their charge within the atoms' spheres, the states at the top are 60% Nb d and 22% O p, and those at the bottom 68% Nb d. In these runs r²SCAN's own gap is 0.91 eV. The electrons' permittivity ε∞, in the RPA on r²SCAN's orbitals, is 4.7 on the finest mesh. The quasiparticles' weights Z are 0.76 at the top and 0.76 at the bottom.", "Convergence: meshes of 4 and 8 k-points, with the screening and the empty bands cut off at 100 eV, put the two edge states 2.25 eV apart. Extrapolating the mesh changes that by −0.01 eV, and extrapolating the basis by +0.15 eV. These steps are numerical, and only their sum is G₀W₀'s gap. The basis's effect was found on a coarse mesh, with cutoffs of up to 400 eV, and carried to these states by a fit on their orbitals. The gap's numerical error is about ±0.08 eV, mostly from the basis.", "With spin–orbit coupling and the spins along c, the gap is 2.33 eV. The shifts are those of like states in self-consistent r²SCAN+U, at the edges' k-points and others near them in energy. That run has a U of 4 eV, starts from the collinear filling of the d orbitals, and tries no other."]}, "run_times": {"this_property": ["VASP, G₀W₀@r²SCAN quasiparticle energies with their ground state, 4 runs (12 atoms, spin-polarised): from 62 s (3 k-points, 336 bands, 100 eV screening cutoff) to 6.0 min (3 k-points, 1,264 bands, 260 eV screening cutoff) on 16 vCPUs, summing to 11 min.", "VASP, G₀W₀@r²SCAN quasiparticle energies with their ground state (12 atoms, 3 k-points, 2,368 bands, 400 eV screening cutoff, spin-polarised): 27 min on 32 vCPUs (AMD EPYC).", "VASP, r²SCAN+U band energies with and without spin–orbit coupling, including ground states in r²SCAN and r²SCAN+U (12 atoms, 3 k-points, spin-polarised): 3.8 min on 16 vCPUs (AMD EPYC).", "Together these used 18 vCPU-hours."]}}